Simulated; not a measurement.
{"formula": "MnFe5Co6", "space_group": "Immm", "property": "plasma frequency and Fermi velocity", "method": {"name": "r²SCAN", "program": "The DFT code and BoltzTraP2 26.3.1", "known_error": "In our tests on 28 metals, its plasma frequencies missed the measured ones by 13% in the median and were mostly too high, most of all in the magnets Fe and FeSn, at 1.7 and 2.6 times the measured."}, "notes": ["BoltzTraP2 interpolated the bands from 1734 irreducible k-points. The sums over the Fermi surface are at 300 K, without spin–orbit coupling. The plasma frequency is Drude's, unscreened. All electrons are taken to have one mean free path λ, which isn't calculated. Correlations that make electrons heavier are left out.", "These are the figures of the magnetic order that is given, and can change much with that order.", "The remaining notes are on the crystal's structure and ground state.", "r²SCAN can give a metal moments that are too large, or that the real one lacks, and can choose the wrong order."], "structure": {"cell": {"a": 4.023, "b": 5.69, "c": 12.062}, "sites": [["Mn", "2a", 0, 0, 0], ["Fe", "2d", 0.5, 0, 0.5], ["Fe", "4i", 0, 0, 0.3331], ["Fe", "4j", 0.5, 0, 0.1654], ["Co", "4h", 0, 0.2448, 0.5], ["Co", "8l", 0, 0.2526, 0.1685]], "relaxed_in": "r²SCAN", "starting_structure": "a calculated one from the Alexandria database"}, "values": {"plasma_frequency_eV": 5.71, "rms_fermi_velocity_1e5_m_per_s": 8.79, "resistivity_times_mean_free_path_1e-16_ohm_m2": 14.3, "lowest_plasma_frequency_eV": 5.55, "highest_plasma_frequency_eV": 5.8, "resistivity_times_mean_free_path_along_best_axis_1e-16_ohm_m2": 14.0, "resistivity_times_mean_free_path_along_worst_axis_1e-16_ohm_m2": 14.7, "spin_polarisation_of_current_percent": 89}, "ground_state": {"method": "r²SCAN", "program": "dft", "energy_above_hull_meV_per_atom": 0, "magnetic_order": "ferromagnetic"}, "notes_on_the_results": {"notes": ["The plasma frequency is 5.80 eV along a, 5.78 along c and 5.55 along b, with a root mean square of 5.71.", "The resistivity times λ is 14.0 × 10⁻¹⁶ Ω m² along a, 14.1 along c and 14.7 along b, with a harmonic mean of 14.3.", "The mean plasma frequency is 5.56 eV for the majority spin and 1.33 eV for the minority spin, which add in squares. In these sums the two spins have 0.14 and 0.05 states per eV and atom, with root-mean-square velocities of 9.94 and 4.01 × 10⁵ m/s. With one relaxation time, the current's spin polarisation is 89%, in favour of the majority spin."]}, "run_times": {"this_property": ["r²SCAN single point with band energies, 17 runs (12 atoms, 576 k-points, spin-polarised): from 28 s (bands at 160 k-points) to 49 s (bands at 289 k-points) on 16 vCPUs (AMD EPYC), summing to 10 min.", "BoltzTraP2, band interpolation and Boltzmann transport, 4 runs (12 atoms, 13 bands): from 42 s (249 irreducible k-points) to 60 s (1,734 irreducible k-points) on 4 vCPUs (Intel Xeon), summing to 3.3 min.", "Together these used 3.0 vCPU-hours."]}}